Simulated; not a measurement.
{"material": "amorphous Zr₆₇Y₃₃", "nominal_atomic_percent": {"Y": 33.0, "Zr": 67.0}, "how_its_cells_were_made": "The learned potential PET-MAD-S 1.6 cooled 6 melts of about 100 atoms (starting temperature 1700 to 2000 K) at 14 to 46 K/ps, with its pressure corrected to DFT's, to 45% of their starting temperature, and then to 300 K in a few ps. VASP, in r²SCAN at one k-point, without spin, then relaxed each glass's atoms and volume at 0 K. So fast a quench leaves more disorder than a real glass has, and the composition may really crystallise or unmix.", "cell": "Number 1 of 6. One cell's values scatter about the glass's.", "atoms_in_the_cell": {"Y": 32, "Zr": 65}, "structure": {"method": "A learned potential's quench, relaxed in r²SCAN by VASP.", "cubic_cell_side_angstrom": 13.659, "positions_angstrom": {"Y": [[3.62, 7.04, 3.74], [1.66, 4.51, 12.87], [10.84, 6.54, 8.93], [7.6, 11.09, 4.66], [10.69, 1.2, 1.29], [5.92, 0.97, 9.64], [4.72, 2.72, 3.84], [9.76, 0.09, 4.44], [0.37, 0.21, 1.36], [12.78, 6.86, 12.03], [5.18, 12.37, 7.47], [4.41, 6.62, 11.69], [6.64, 9.18, 12.01], [8.88, 11.8, 7.49], [6.14, 6.32, 6.52], [1.3, 7.57, 6.0], [0.27, 10.42, 0.61], [8.01, 3.34, 1.41], [11.7, 11.39, 5.87], [9.55, 11.53, 12.62], [3.82, 8.03, 8.59], [7.42, 6.56, 9.78], [3.59, 12.92, 4.42], [4.68, 9.56, 5.69], [10.0, 9.68, 9.72], [5.59, 7.8, 1.2], [12.55, 6.5, 2.17], [4.99, 3.22, 11.97], [1.89, 7.48, 0.78], [2.98, 4.67, 6.37], [8.15, 1.28, 12.35], [11.11, 11.67, 2.05]], "Zr": [[6.39, 5.39, 3.37], [11.48, 2.2, 12.09], [0.2, 12.36, 3.94], [8.25, 2.92, 4.68], [13.22, 9.23, 3.71], [2.44, 10.27, 2.86], [0.29, 8.3, 9.15], [3.36, 12.74, 1.17], [4.76, 4.62, 1.05], [8.97, 8.44, 6.69], [12.78, 11.68, 8.99], [7.71, 3.31, 9.78], [12.66, 9.93, 11.47], [1.91, 5.88, 9.9], [13.21, 3.97, 10.37], [6.66, 0.41, 5.0], [0.92, 1.44, 12.27], [0.09, 4.75, 4.68], [3.61, 10.21, 13.45], [2.83, 0.0, 9.52], [2.03, 8.78, 11.35], [2.89, 2.16, 1.06], [11.24, 3.57, 6.11], [10.8, 4.82, 0.16], [12.11, 8.92, 7.15], [2.28, 2.94, 9.85], [10.12, 9.18, 3.85], [8.94, 6.0, 4.79], [1.62, 1.83, 4.4], [8.83, 4.51, 7.37], [7.36, 11.79, 10.28], [11.67, 0.58, 7.18], [6.23, 12.16, 13.23], [13.39, 5.5, 7.59], [1.43, 11.98, 11.59], [5.39, 10.9, 2.36], [11.62, 6.83, 5.33], [12.32, 12.91, 12.22], [5.6, 1.18, 0.98], [0.29, 2.61, 7.31], [7.68, 13.14, 2.06], [13.31, 0.84, 9.82], [8.55, 1.33, 7.43], [1.39, 10.54, 5.77], [7.18, 5.58, 12.88], [6.14, 2.9, 6.83], [4.39, 11.06, 10.52], [12.54, 1.66, 4.17], [13.23, 3.33, 1.38], [2.19, 10.88, 8.56], [8.85, 6.74, 1.75], [10.17, 13.56, 9.9], [0.98, 13.32, 6.83], [2.14, 4.44, 2.66], [11.09, 8.89, 0.6], [10.89, 2.92, 9.03], [4.79, 4.31, 8.98], [3.38, 1.64, 7.03], [9.48, 7.47, 12.42], [3.89, 0.22, 12.24], [8.2, 9.98, 1.38], [6.78, 9.57, 8.6], [9.72, 4.67, 11.31], [7.26, 8.14, 3.94], [10.74, 4.06, 3.13]]}}, "density": {"method": "The volume that VASP's r²SCAN gave after the learned potential's quench.", "known_error": "Against 31 measured amorphous metals it was 3% high on average, and its root-mean-square error in a change was 9%.", "g_per_cm3": 5.72}, "resistivity": {"method": "Calculated by the Kubo–Greenwood formula, in r²SCAN without spin, by our plane-wave PAW DFT code, at 500 eV on a shifted 3×3×3 mesh. The formula's delta function is broadened to a half-width of 0.1 eV at 1/e of its height. The conductivity is averaged over the axes. The structure is VASP's relaxed one, with no thermal motion, so the temperature enters only by the Fermi function. Spin–orbit coupling, localisation beyond the cell, and a real sample's impurities, voids and surfaces are left out.", "known_error": "It narrowly missed our bar on 93 measured amorphous metals with under 40% of Mn, Fe and Co. It was about 10% low on average, and the root-mean-square error of the logarithm was 26% (32% among films), against 53% for one constant. By a split made afterwards, the 71 that are based on transition metals give 21% against 28%, with 83% of clearly different pairs in the right order, where our bar is 85%. All ten that measure over 300 µΩ cm came out at 0.4 to 0.7 of that. Only one of the 93 held nitrogen, and none was a boride or phosphide of an early transition metal.", "cautions": ["Some of these results are doubtful; see the notes after them."], "at_300_k_microohm_cm": 186.0, "at_other_broadenings_microohm_cm": {"0.05 eV": 192.0, "0.2 eV": 180.0, "0.4 eV": 170.0}, "notes_on_the_results": {"cautions": ["In this cell, Bragg reflections are stronger than in most of our glasses, and such partial order can lower the resistivity.", "In this cell, the program found no broadening at which the conductivity is level at 300 K.", "Among the checked alloys that were calculated at 100 to 200 µΩ cm, one constant did as well as this method (22%), so a small difference from another such alloy may not be real."]}}, "density_of_states": {"method": "Our sums over the same levels, in r²SCAN without spin, by our plane-wave PAW DFT code, each broadened by exp(−x²/s²) with s = 0.15 eV, and counting both spins.", "known_error": "It wasn't checked against measurements. A measured Sommerfeld coefficient is larger than the bare one, by the electrons' coupling to vibrations and spins.", "at_the_fermi_level_per_ev_and_atom": 1.2}, "run_times": ["r²SCAN ground state and Kubo–Greenwood sums in our DFT code (97 atoms): 501 s on 16 vCPUs (AMD EPYC)."]}